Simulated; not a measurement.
{"fragment": "HF", "formula": "HF", "covered_by": "N*, 4 in the cell, or 3.7 a nm²", "face": "Ir(211)", "about": "Part of a network of reactions for the thermal atomic layer deposition of Ir on itself. The slab was cut from the crystal at rev-vdW-DF2's lattice (a = 3.859 Å), and is 8.5 Å thick, with its lowest 50% of atoms held. It has (111) terraces three atoms wide, between (100) steps. In rev-vdW-DF2's tests of this slab with Cl, CO and an adatom, a finer k-mesh than the energies' moved an energy of adsorption by up to 0.008 eV (0.4%), a wider cell (where the site was the same) by 0.009 eV (0.5%), and more held layers by 0.02 eV (1.2%), where the percentages are of those energies' mean size.", "method": "Plane-wave PAW DFT in our DFT code. rev-vdW-DF2 made the structures and vibrations, from starts that learned potentials proposed, and r²SCAN+rVV10, optB88-vdW and RPBE are single points on those structures. optB88-vdW is close kin to rev-vdW-DF2, so their agreement shows little. RPBE has no dispersion, so it binds large fragments too weakly, to the slab and to each other. A star marks what is adsorbed. Energies are electronic, with no zero-point energy unless they say so. PET-MAD ran with D3 dispersion. The slab is Ir72, with its lowest 36 atoms held, in a cell of 1.09 nm² by 25 Å, with a dipole correction. Its k-mesh is 2×2 shifted for structures and 3×3 shifted for energies, which are extrapolated from a Gaussian smearing of 0.2 eV. Each energy had a search for lower electronic states. rev-vdW-DF2's also tested for a magnet, and the other methods have spin only where it found one. In a bond or a structure the slab's atoms are marked (s) and the layer's (l), and z is from the slab's highest atom under the layer alone. Atoms count as bonded within 1.22 times the sum of their covalent radii plus 0.1 Å, and hollows of different stacking aren't told apart. Wavenumbers are with the slab held still, so by the reduced mass the stretch of a bond to one of its atoms is too low, by up to about half where that atom is much the lighter. The layer is held still too, so the stretch of a heavy atom's bond to one of its light atoms can be several times too low. The layer's copies are spectators, and whatever the equation names is added to them. Every structure has that same count, which stay whole on the slab but are arranged anew, and its energy is taken against the layer alone, as its own search arranged it, which needn't be the lowest way. What is added can squeeze the spectators into the rest of a small cell, which can cost more than on a wide face at this coverage. Only a metal atom that is added, bare or in a complex, may bond to spectators, and not if one of its ligands is their like. Any other bond to one counts as another species, and so as another step. Whether such a layer would form, or last at a process's temperature, isn't tested here.", "the_layer_alone_in_rev-vdW-DF2": {"copies_by_their_bonds": {"N to 2 Ir": 3, "N to 3 Ir": 1}}, "known_errors": ["Against 9 binding energies of H, O and small molecules on Ru, Rh and Ir, derived from measurements, the mean absolute error was 0.33 eV (29% of the mean size) in rev-vdW-DF2, 0.49 (43%) in r²SCAN+rVV10, 0.33 (29%) in optB88-vdW and 0.29 (25%) in RPBE. In rev-vdW-DF2, all of them were too strong. RPBE's error is mostly that of NH₃ and two alkanes, which it binds too weakly or not at all. In rev-vdW-DF2, 7 differences between them of over 0.2 eV (0.61 on average) were 25% off, and 100% had the right sign. So rev-vdW-DF2 missed our pass mark (0.2 eV and 25%, with differences under 50% off and 85% right in sign). Trends between faces are barely tested. No measured case had a halogen, a precursor or a large ligand, or was on Mo or a compound.", "That check is of clean faces. Among spectators only two values were checked, water's binding among O on Ru and CO's barrier to burning among O on Rh (with 0.44 of a layer, against the measured 0.5), and the mean absolute error was 0.18 eV (20% of the mean size) in rev-vdW-DF2, 0.33 (37%) in r²SCAN+rVV10, 0.18 (21%) in optB88-vdW and 0.27 (30%) in RPBE. These are too few for a pass.", "A lower arrangement may exist. A fragment that is no step's reactant has seldom had such a start.", "Of 161 random states and tops on covered faces, a search twice as long from another seed found one lower by over 0.1 eV for 29 (18%), by 1.12 eV at most, and only a higher one for 25. It found one for 1 of the 2 that had none.", "In 14 random cases with no spin in the narrower cells, VASP's r²SCAN+rVV10 gave the saddles' heights over their two ends within 0.008 eV of this program's on average (1.0% of their mean size), and 0.04 eV at worst."], "search": "The learned potential PET-MAD relaxed 68 starts, and then 32 changes to the lowest. Some were set aside, as it bonded to a spectator (2 starts). Another learned potential relaxed the lowest again. DFT relaxed 5 of the proposed structures.", "reaction": "HF(g) → HF*", "its_energy_eV": {"covered": {"rev-vdW-DF2": -0.31, "r²SCAN+rVV10": -0.41, "optB88-vdW": -0.35, "RPBE": -0.03, "range": "0.38 eV, 138% of their mean size (0.10 eV without RPBE)", "signs": "too near zero to tell"}, "clean": {"rev-vdW-DF2": -0.28, "r²SCAN+rVV10": -0.39, "optB88-vdW": -0.29, "RPBE": -0.02}}, "rise_from_the_clean_face_eV": {"rev-vdW-DF2": -0.03, "r²SCAN+rVV10": -0.02, "optB88-vdW": -0.06, "RPBE": 0.0, "range": "0.06 eV, of values near zero (0.04 eV without RPBE)", "signs": "too near zero to tell"}, "in_rev-vdW-DF2": {"bonded": "no bond to the slab", "bonded_on_the_clean_face": "no bond to the slab", "bonds_to_the_slab_Å": "none, and the nearest contact is 2.84 Å", "own_bonds_Å": {"F1–H2": 0.95}, "bader_charge_e": -0.03, "bader_charges_e": {"F1": -0.72, "H2": 0.69}, "work_function_eV": {"the_layer_alone": 6.01, "with_it": 6.09}, "wavenumbers_cm-1": "52 75 115 462 557 3489", "to_the_nearest_spectators_Å": ["H2–N(l) 1.95", "F1–N(l) 4.59", "F1–N(l) 4.60"], "structure_Å": "F1 0.00 0.00 1.72; H2 -0.60 -0.73 1.61; N(l) -1.79 -2.19 1.11; N(l) 0.15 4.55 1.12; N(l) 4.42 1.14 1.12"}, "run_times": ["a search for a fragment's layers with the learned potential PET-MAD (96 atoms): 7,419 s on 16 vCPUs (AMD EPYC).", "anneals by molecular dynamics, and relaxations with a learned potential, and not DFT (76 atoms): 122 s on one shared H100.", "relaxations with a learned potential, and not DFT, 2 runs (76 to 78 atoms): 1 s each on one shared H100.", "rev-vdW-DF2 relaxation of a slab in our DFT code, 9 runs (76 to 78 atoms): 71 to 152 s each on 16 vCPUs (AMD EPYC).", "rev-vdW-DF2 single point on a slab in our DFT code, with a search for lower electronic states, 3 runs (76 to 78 atoms): 29 to 1,331 s each on 16 vCPUs (AMD EPYC, Intel Xeon).", "a search for a fragment's poses with the learned potential PET-MAD (74 atoms): 125 s on 16 vCPUs (AMD EPYC).", "a search for a fragment's poses among spectators with the learned potential PET-MAD (78 atoms): 291 s on 16 vCPUs (AMD EPYC).", "r²SCAN+rVV10 single point on a slab in our DFT code, with a search for lower electronic states, 2 runs (76 to 78 atoms): 226 to 495 s each on 16 vCPUs (AMD EPYC, Intel Xeon).", "optB88-vdW single point on a slab in our DFT code, with a search for lower electronic states, 2 runs (76 to 78 atoms): 43 to 318 s each on 16 vCPUs (AMD EPYC, Intel Xeon).", "RPBE single point on a slab in our DFT code, with a search for lower electronic states, 2 runs (76 to 78 atoms): 48 to 78 s each on 16 vCPUs (AMD EPYC).", "rev-vdW-DF2 force constants of an adsorbate by finite differences in our DFT code (78 atoms): 285 s on 16 vCPUs (AMD EPYC)."]}